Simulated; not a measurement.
{"formula": "Hf4PdCuP2", "space_group": "Pm", "property": "orbital make-up of the electronic states", "method": {"name": "r²SCAN, with Löwdin's projections of the states", "program": "our DFT code", "known_error": "In our tests on 61 crystals, our DFT code and VASP agreed within 0.05 eV on a centre and 1 point on a share nine times in ten, but another choice of orbitals often changes a share by 10 to 60% of itself, and typically moves a centre by 0.1 eV, or by 0.3 for an early metal's d and 0.7 for a metal's p."}, "notes": ["Our DFT code projects the states on free atoms' orbitals, made orthogonal by Löwdin's method, and our own script averages over energy, so counts and shares are approximate.", "A shell's centre is the mean energy of the middle 80% of its filled states, over all its element's atoms, and its marks are the means around their 10% and 90% points. Its count includes its share of the bonds, so a formally empty shell has one too.", "Energies are from the Fermi level, and states are counted down to −12 eV, or −17 for Hf 5d and P 3p. A shell may have gaps between its marks, so its centre is a mean and needn't be a level. Weight in a distant band can pull a mark far out, and the centre too.", "Densities of states are of both spins, and are converged to about 5%, except beside narrow peaks and in dips. Those at the Fermi level are averaged over about 0.1 eV, so beside a steep edge they take in its tail.", "The rest of the states lies in shells that aren't named, such as most elements' outer s, or in no orbital, as between the atoms. Most metals' empty p shells aren't projected on, so their neighbours' counts and shares take in part of that weight.", "These states are calculated without spin–orbit coupling, which would split Hf 5d."], "structure": {"cell": {"a": 5.281, "b": 3.624, "c": 7.588, "beta": 110.19}, "sites": [["Hf", "1a", 0, 0, 0], ["Hf", "1a", 0.4912, 0, 0.4981], ["Hf", "1b", 0.0565, 0.5, 0.6589], ["Hf", "1b", 0.5508, 0.5, 0.138], ["Pd", "1a", 0.9131, 0, 0.3658], ["Cu", "1b", 0.6328, 0.5, 0.7838], ["P", "1a", 0.4142, 0, 0.8631], ["P", "1b", 0.1568, 0.5, 0.2733]], "relaxed_in": "r²SCAN", "starting_structure": "a calculated one from the Open Quantum Materials Database"}, "values": {"filled_shells": {"Hf 5d": {"electrons_per_atom": 3.1, "centre_eV": -2.45, "lower_mark_eV": -6.8, "upper_mark_eV": -0.4}, "Pd 4d": {"electrons_per_atom": 9.0, "centre_eV": -4.33, "lower_mark_eV": -5.8, "upper_mark_eV": -2.5}, "Cu 3d": {"electrons_per_atom": 9.6, "centre_eV": -3.96, "lower_mark_eV": -5.0, "upper_mark_eV": -2.8}, "P 3p": {"electrons_per_atom": 3.8, "centre_eV": -4.58, "lower_mark_eV": -6.7, "upper_mark_eV": -1.8}}, "states_at_the_fermi_level_per_eV_per_atom": 0.51, "mean_states_per_eV_per_atom_in_ranges_from_the_fermi_level": {"−1.5 to 0 eV": 0.63, "−0.3 to 0 eV": 0.5, "0 to 0.3 eV": 0.55, "0 to 1.5 eV": 0.43}, "shares_at_the_fermi_level_percent": {"Hf 5d": 76, "Pd 4d": 6, "P 3p": 4, "Cu 3d": 4, "the rest": 11}, "states_at_the_fermi_level_per_eV_per_atom_of_its_element": {"Hf 5d": 0.77, "Pd 4d": 0.23, "Cu 3d": 0.15, "P 3p": 0.077}}, "ground_state": {"method": "r²SCAN", "program": "our DFT code", "energy_above_hull_meV_per_atom": 79, "magnetic_order": "none"}, "notes_on_the_results": {"notes": ["Within 1.5 eV of the Fermi level the density of states, per eV and atom and averaged over about 0.1 eV, is highest (0.86) at −1.00 eV. Within 1.5 eV of the Fermi level it is lowest (0.28) at +1.10 eV."]}, "run_times": {"this_property": ["Our DFT code, r²SCAN single point with density of states (8 atoms, 350 k-points, 2,106-point k-mesh for the density of states): 2.3 min on 16 vCPUs (Intel Xeon)."]}}